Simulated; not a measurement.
{"material": "amorphous Sn₇₆In₂₄ oxide", "nominal_atomic_percent": {"In": 8.33, "O": 65.28, "Sn": 26.39}, "how_its_cells_were_made": "The learned potential PET-MAD-S 1.6 cooled 6 melts of about 98 atoms (starting temperature 3400 to 4000 K) at 75 to 88 K/ps, with its pressure corrected to DFT's, to 45% of their starting temperature, and then to 300 K in a few ps. VASP, in r²SCAN+rVV10 without spin, then relaxed each glass's atoms and volume at 0 K. Springs kept the hot anions from pairing. So fast a quench leaves more disorder than a real glass has, and the composition may really crystallise or unmix.", "cell": "Number 3 of 6. One cell's values scatter about the glass's.", "atoms_in_the_cell": {"In": 8, "O": 64, "Sn": 26}, "structure": {"method": "A learned potential's quench, last relaxed in r²SCAN+rVV10 by our DFT code.", "cubic_cell_side_angstrom": 10.757, "positions_angstrom": {"In": [[5.42, 0.95, 10.08], [2.61, 2.55, 10.23], [8.65, 10.17, 10.7], [6.81, 6.32, 10.37], [6.07, 1.29, 3.38], [1.39, 4.87, 8.35], [3.53, 6.7, 6.72], [8.03, 3.1, 10.71]], "O": [[4.0, 0.71, 3.51], [1.74, 8.29, 2.69], [8.92, 1.42, 0.84], [7.13, 5.26, 4.09], [4.66, 10.65, 8.39], [0.88, 1.32, 10.51], [2.11, 6.64, 5.16], [4.88, 5.36, 10.73], [7.83, 2.63, 3.21], [2.88, 3.5, 4.33], [7.07, 4.63, 1.23], [1.75, 10.63, 8.64], [9.33, 10.1, 6.08], [7.19, 0.52, 5.04], [0.64, 4.45, 6.33], [6.15, 2.31, 0.7], [4.19, 8.63, 7.02], [0.21, 8.44, 7.87], [7.14, 8.17, 4.26], [10.34, 9.14, 4.04], [6.54, 10.17, 2.64], [3.67, 4.12, 6.66], [9.55, 4.25, 1.39], [5.32, 7.44, 9.4], [3.54, 0.64, 0.17], [8.82, 8.19, 9.55], [5.24, 6.08, 5.72], [9.24, 0.28, 8.69], [10.32, 5.85, 8.64], [3.3, 3.18, 1.37], [4.51, 5.57, 3.04], [5.98, 3.08, 5.66], [7.85, 4.88, 6.52], [9.68, 2.97, 9.14], [1.83, 0.1, 2.15], [10.63, 6.76, 0.73], [0.04, 9.42, 0.29], [0.53, 1.24, 6.66], [9.65, 0.81, 3.77], [9.37, 6.97, 5.9], [9.62, 4.27, 4.13], [7.23, 7.36, 7.49], [2.52, 6.07, 1.19], [5.25, 3.14, 3.2], [6.65, 10.0, 10.1], [2.84, 6.28, 8.62], [2.16, 8.34, 10.18], [1.36, 1.57, 4.42], [4.19, 8.27, 3.81], [1.71, 2.8, 8.16], [8.88, 2.53, 6.52], [1.18, 5.42, 3.2], [9.69, 6.77, 3.23], [7.29, 9.74, 7.3], [1.39, 4.25, 10.32], [8.81, 9.34, 1.94], [4.41, 8.17, 1.21], [3.53, 1.42, 6.48], [7.23, 7.12, 1.56], [6.64, 1.8, 8.13], [0.82, 2.9, 2.1], [4.43, 2.76, 9.27], [2.1, 9.85, 5.39], [7.62, 4.71, 9.38]], "Sn": [[9.71, 2.32, 2.47], [4.68, 4.37, 4.71], [5.85, 9.02, 8.38], [8.31, 9.9, 3.9], [2.83, 6.65, 3.14], [2.92, 9.78, 3.49], [0.06, 5.83, 4.86], [0.17, 1.37, 8.63], [7.23, 6.64, 5.63], [3.62, 6.95, 10.5], [3.07, 10.31, 7.2], [8.32, 5.53, 2.49], [7.96, 3.48, 5.03], [1.9, 10.31, 0.03], [5.87, 8.28, 2.54], [8.0, 0.8, 7.0], [0.24, 0.01, 5.09], [2.54, 2.05, 2.85], [4.94, 2.62, 7.38], [0.1, 7.72, 9.72], [10.52, 8.32, 2.16], [0.79, 4.9, 1.29], [1.93, 2.76, 6.04], [9.03, 4.43, 8.0], [9.02, 8.47, 7.43], [5.13, 4.01, 1.41]]}}, "density": {"method": "The volume that VASP's r²SCAN+rVV10 gave after the learned potential's quench.", "known_error": "It was 4% from the measured density (root mean square) in 45 oxide glasses and dense films.", "g_per_cm3": 6.71}, "thermal_conductivity": {"method": "Calculated by the harmonic theory of Allen and Feldman, in r²SCAN+rVV10 without spin, by our plane-wave PAW DFT code. That relaxed the cell's atoms again at its volume, to 0.003 eV/Å, and found its force constants by perturbation theory, at 500 eV and Γ. They were interpolated to 4×4×4 wavevectors, with the long-ranged forces of the Born charges. A mode's diffusivity sums its couplings to the others by the heat flux, and we gave that sum's delta function a Gaussian's standard deviation of 1.1 meV, which is four spacings of the lower half of the modes. The modes have Bose–Einstein statistics, and the structure is frozen at every temperature. Anharmonicity, the long free paths of sound waves, any electrons' heat and a film's interfaces are left out.", "known_error": "It usually reads low, and it failed its check on films. For about 55 bulk oxide glasses at room temperature, it gave a median 0.8 of the measured value, and 0.65 to 1.1 for eight in ten. About a quarter of those were measured as diffusivities, which we multiplied by our own heat capacities. For 19 oxide and nitride films the median was 0.8 too, but that range was 0.5 to 1.6, and it predicted the changes between one laboratory's films no better than assuming none. In–Zn and In–Ga–Zn oxides read 0.45 to 0.75, and no oxide of Hf or Zr could be checked. Other temperatures are nearly unchecked, and the cold values can be much lower still, as Si₃N₄'s was at 100 K.", "at_300_k_w_per_m_k": 0.823, "along_x_y_and_z_at_300_k_w_per_m_k": [0.847, 0.826, 0.796], "by_temperature_w_per_m_k": {"100 K": 0.433, "150 K": 0.587, "200 K": 0.695, "250 K": 0.77, "300 K": 0.823, "400 K": 0.888, "500 K": 0.923, "600 K": 0.944}}, "dielectric_response": {"method": "Perturbation theory in r²SCAN+rVV10 by our DFT code, on a shifted 2×2×2 mesh, with the ions' part from the harmonic modes at Γ. One soft mode can dominate that part in a cell.", "known_error": "These weren't themselves checked against measurements. In 356 oxide cells both constants were a median 2% above those of a method in VASP, whose static constant erred by about 25% against measured oxides. That one was 1.6 to 1.8 times too high for five of nine films with much La or Zr, and only 0.4 to 0.6 of the four highest measured constants, those of Nb₂O₅, SrTa₂O₆, LaLuO₃ and a bismuth borate.", "electronic_dielectric_constant": 4.44, "static_dielectric_constant": 15.0, "mean_born_charges_e": {"In": 3.38, "O": -2.1, "Sn": 4.14}}, "run_times": ["r²SCAN+rVV10 relaxation, perturbation theory with a field and Allen–Feldman sums in our DFT code (98 atoms): 561 s on 16 vCPUs (AMD EPYC)."]}